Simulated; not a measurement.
{"formula": "TlCu2SeS2", "space_group": "Cc", "property": "relaxed structure and formation energy", "method": {"name": "r²SCAN", "program": "dft", "known_error": "On compounds other than oxides and halides in our tests, it missed measured formation enthalpies by 0.06 eV per atom and volumes by 1.6% on average. Its competing phases and elements may have used any of our builds. Put on one zero, their energies agreed within 0.13 meV per atom in nine of ten, but about one magnetic run in fifty ended in another state."}, "notes": ["A learned potential took the relaxation's first steps, and DFT finished it. No distortion of lower symmetry was looked for, except any that an order of spins or orbitals brings, so the crystal may be unstable against one.", "The values with spin–orbit coupling rest on a further run, with no atom moved. All the others leave it out.", "The hull is built from a list of measured and predicted phases of these elements, in the same method. Most of those were relaxed by a learned potential and then loosely by DFT, which in a few left the potential's cell as it was.", "In our tests the cohesive energies of 22 transition metals missed by 0.4 eV per atom on average, and a compound carries its elements' errors in proportion.", "Without spin–orbit coupling, which lowers free atoms of Tl, Pb, Bi and Po, the cohesive energy is too high.", "The states at the Fermi level are averaged over about 0.1 eV.", "A label such as Cu1 counts that element's sites, in the structure's order.", "The formation energy is relative to hcp Tl, fcc Cu, trigonal Se and orthorhombic S₈.", "Our list of phases has no other structure of this formula, so none was compared."], "structure": {"cell": {"a": 6.833, "b": 11.789, "c": 6.767, "beta": 109.48}, "sites": [["Tl", "4a", 0, 0.0901, 0], ["Cu", "4a", 0.0072, 0.4264, 0.019], ["Cu", "4a", 0.0189, 0.2559, 0.5004], ["Se", "4a", 0.1511, 0.2732, 0.8743], ["S", "4a", 0.1007, 0.4192, 0.3723], ["S", "4a", 0.156, 0.0975, 0.4087]], "relaxed_in": "r²SCAN", "before_relaxation": {"source": "a calculated one from the Open Quantum Materials Database", "space_group": "Cc", "cell": {"a": 6.885, "b": 11.878, "c": 6.83, "beta": 109.3}, "sites": [["Tl", "4a", 0, 0.0878, 0], ["Cu", "4a", 0.0087, 0.4254, 0.0165], ["Cu", "4a", 0.0186, 0.2562, 0.4998], ["Se", "4a", 0.1513, 0.2718, 0.8722], ["S", "4a", 0.0997, 0.4193, 0.3695], ["S", "4a", 0.158, 0.0991, 0.4076]]}}, "values": {"formation_energy_eV_per_atom": -0.302, "energy_above_hull_meV_per_atom": 19, "cohesive_energy_eV_per_atom": 3.35, "band_gap_eV": 0.0, "states_at_fermi_level_per_eV_per_atom": 0.47, "unenhanced_sommerfeld_coefficient_mJ_per_K2_per_mol_of_atoms": 1.11, "density_g_per_cm3": 6.13, "volume_Å3_per_atom": 21.41, "magnetic_order": "none", "formation_energy_with_spin_orbit_eV_per_atom": -0.297, "band_gap_with_spin_orbit_eV": 0.0, "states_at_fermi_level_with_spin_orbit_per_eV_per_atom": 0.47, "dimensions_of_bonding": 3, "is_polar": true, "nearest_neighbours_Å": {"Cu–S": 2.26, "Cu–Se": 2.39, "Tl–S": 2.58}, "neighbours": {"Tl": "3 S (1 at 2.58, 1 at 2.61 and 1 at 2.62 Å) and 1 Se at 2.65 Å [TlS₃Se tetrahedron, angles 103 to 114°]", "Cu1": "3 S (2 at 2.26 and 1 at 2.28 Å) and 1 Se at 2.42 Å [CuS₃Se tetrahedron, angles 102 to 118°]", "Cu2": "2 S at 2.26 and 2.27 Å and 2 Se at 2.39 Å [CuS₂Se₂ tetrahedron, angles 105 to 115°]", "Se": "3 Cu (2 at 2.39 and 1 at 2.42 Å) and 1 Tl at 2.65 Å", "S1": "3 Cu at 2.26 Å and 1 Tl at 2.58 Å", "S2": "2 Cu at 2.27 and 2.28 Å (120° apart) and 2 Tl at 2.61 and 2.62 Å"}, "shortest_distances_of_other_pairs_Å": {"Cu–Cu": 3.75, "Tl–Cu": 3.76, "Tl–Tl": 3.99}, "lowest_mixture_of_other_formulas": [{"formula": "CuS", "space_group": "R-3m", "share_of_atoms": 0.667, "formation_energy_eV_per_atom": -0.293, "structure_is_from": "our own calculations"}, {"formula": "TlSe", "space_group": "I4/mcm", "share_of_atoms": 0.333, "formation_energy_eV_per_atom": -0.377, "structure_is_from": "the Materials Project"}], "energy_above_that_mixture_meV_per_atom": 19}, "notes_on_the_results": {"notes": ["Through its 1 Se and 3 S, Tl shares corners with 2 Tl (Tl–S–Tl 100°) and 10 Cu. Through its 1 Se and 3 S, Cu1 shares corners with 5 Tl and 7 Cu (Cu–S/Se–Cu 112 to 120°). Through its 2 Se and 2 S, Cu2 shares corners with 5 Tl and 7 Cu (Cu–S/Se–Cu 110 to 120°).", "The CuS in the mixture lies 8 meV per atom below a measured form, which is in space group P6_3/mmc (COD 9009723).", "No lower state came from starting with parallel or opposed spins."]}, "run_times": {"relaxation_and_ground_state": ["The learned potential PET-MAD, first guess at the structure, which DFT may not use (12 atoms): 12 s on 4 vCPUs (AMD EPYC).", "r²SCAN single point, 3 runs (12 atoms): from 26 s (36 k-points, spin-polarised) to 65 s (160 k-points, light settings) on 4 vCPUs (Intel Xeon), summing to 2.1 min.", "r²SCAN single point, 9 runs: from 15 s to 46 s (both of those: 24 atoms, 80 k-points, spin-polarised, light settings) on 16 vCPUs, summing to 4.1 min.", "r²SCAN relaxation (12 atoms, 180 k-points, 4 steps): 19 s on 16 vCPUs (AMD EPYC).", "r²SCAN single point with band energies (12 atoms, 192 k-points, bands at 282 k-points): 66 s on 16 vCPUs (Intel Xeon).", "r²SCAN single point with density of states (12 atoms, 80 k-points, 640-point k-mesh for the density of states): 29 s on 16 vCPUs (Intel Xeon).", "r²SCAN+SOC single point with density of states (12 atoms, 80 k-points, 640-point k-mesh for the density of states): 1.8 min on 16 vCPUs (Intel Xeon).", "Together these used 2.2 vCPU-hours."]}}